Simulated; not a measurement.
{"formula": "Pb(XeF2)3(PF6)2", "space_group": "C2/m", "property": "spin–orbit splittings at the band edges", "method": {"name": "r²SCAN with spin–orbit coupling", "program": "dft", "known_error": "In our tests on 11 semiconductors with no atom heavier than tellurium, r²SCAN's split-off energies were typically 5% under the measured ones (in Carrier and Wei, arXiv:cond-mat/0403409), while its gaps are usually too narrow, and its spin splittings have had only one test against measurement (Sakano et al., arXiv:1205.3005)."}, "notes": ["The bands, and so the gap, were made self-consistent with spin–orbit coupling, with no atom moved.", "The crystal has an inversion, which with time reversal keeps every level twofold, so no band's spins are split.", "Coordinates of k are in the reciprocal axes of the conventional cell.", "The remaining notes are on the crystal's structure and ground state.", "Without spin–orbit coupling, the gap in r²SCAN+rVV10 of a halide of Tl or Pb is typically about 10% too narrow.", "With spin–orbit coupling a gap in r²SCAN+rVV10 is usually too narrow, so it needn't be nearer the real one than the gap without."], "caution": "The crystal's structure or ground state is in some doubt; see the notes after the results.", "structure": {"cell": {"a": 12.204, "b": 11.957, "c": 10.557, "beta": 99.57}, "sites": [["Pb", "4i", 0.2148, 0, 0.7191], ["P", "4e", 0.25, 0.25, 0], ["P", "4i", 0.2974, 0, 0.4022], ["Xe", "2a", 0, 0, 0], ["Xe", "2b", 0, 0.5, 0], ["Xe", "8j", 0.0563, 0.2383, 0.334], ["F", "4i", 0.0333, 0, 0.8187], ["F", "4i", 0.1842, 0, 0.475], ["F", "4i", 0.2153, 0, 0.2673], ["F", "4i", 0.3717, 0, 0.5463], ["F", "4i", 0.4052, 0, 0.3364], ["F", "4i", 0.4198, 0, 0.8174], ["F", "8j", 0.078, 0.1509, 0.6308], ["F", "8j", 0.1343, 0.2383, 0.0537], ["F", "8j", 0.1843, 0.3017, 0.8695], ["F", "8j", 0.1931, 0.321, 0.3064], ["F", "8j", 0.2037, 0.3657, 0.5931], ["F", "8j", 0.2329, 0.1233, 0.9382]], "relaxed_in": "r²SCAN+rVV10", "starting_structure": "a measured one from the Crystallography Open Database"}, "values": {"r²SCAN_gap_without_the_coupling_eV": 3.35, "r²SCAN_gap_with_the_coupling_eV": 3.23, "valence_top_at": "zone-boundary point k = (0, 0, 0.5)", "conduction_bottom_at": "near k = (0, 0, 0.25)", "valence_spin_splitting_meV": 0, "valence_spin_splitting_coefficient_α_eV_Å": 0, "conduction_spin_splitting_meV": 0, "conduction_spin_splitting_coefficient_α_eV_Å": 0}, "ground_state": {"method": "r²SCAN+rVV10", "program": "dft", "energy_above_hull_meV_per_atom": 0, "magnetic_order": "none"}, "notes_on_the_results": {"notes": ["Without the coupling, neither edge is a threefold level that lies clear of the other bands, so no split-off energy is given.", "The remaining notes are on the crystal's structure and ground state.", "The ground state's band edges weren't searched for again with spin–orbit coupling, so its gap with that may be too wide."]}, "run_times": {"this_property": ["r²SCAN single point, 2 runs (48 atoms): 17 s (60 k-points) and 18 s (18 k-points) on 16 vCPUs (AMD EPYC).", "r²SCAN single point with band energies, 3 runs (48 atoms, 18 k-points): from 19 s (bands at 15 k-points) to 39 s (bands at 58 k-points) on 16 vCPUs (AMD EPYC), summing to 78 s.", "r²SCAN+SOC single point with band energies (48 atoms, 18 k-points, with a search for the band edges over many further k-points): 45 s on 16 vCPUs (Intel Xeon).", "Together these used 42 vCPU-minutes."]}}